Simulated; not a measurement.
{"formula": "C6H20N2S6", "space_group": "P2/c", "property": "refractive index and optical absorption", "method": {"name": "r²SCAN+rVV10 by independent particles, moved to HSE06's gap, without excitons, local fields, phonons or spin–orbit coupling", "program": "dft", "known_error": "In our tests on three crystals of molecules or rare-gas atoms the refractive index was 6 to 9% too high, partly because their relaxed cells are denser than the measured ones."}, "notes": ["Local fields, which are strong in a molecule or a molecular ion, would lower the index most along its bonds, and can halve the birefringence.", "The onsets rest on HSE06's gap, which is too narrow in such crystals, and leave out excitons, which lower a real edge and so take back much of that error, or reverse it. In our two tests, that gap lay 0.3 and 0.4 eV above the measured edge of absorption.", "Coordinates of k are in the reciprocal axes of the conventional cell.", "The remaining notes are on the crystal's structure and ground state.", "In a crystal of molecules, the gap in r²SCAN+rVV10 was typically 35 to 45% narrower than by G₀W₀ in our tests."], "values": {"refractive_index_at_long_wavelengths": 1.87, "electronic_permittivity": 3.49, "refractive_index_at_589_nm": 1.95, "refractive_index_at_589_nm_by_polarisation": {"along b": 1.78, "at 8° from c": 1.83, "nearly perpendicular to the bc plane": 2.23}, "birefringence_at_long_wavelengths": 0.323, "birefringence_at_589_nm": 0.448, "abbe_number": 9.8, "onset_of_direct_absorption_at_1_per_μm_eV": 2.88, "onset_above_band_gap_eV": 0.02, "onset_of_direct_absorption_at_10_per_μm_eV": 3.05, "direct_absorption_at_589_nm_per_μm": 0, "efficiency_of_an_ideal_solar_cell_0.5_μm_thick_by_direct_absorption_percent": 5.9}, "structure": {"cell": {"a": 10.18, "b": 5.584, "c": 13.137, "beta": 97.96}, "sites": [["C", "4g", 0.0907, 0.1178, 0.389], ["C", "4g", 0.1961, 0.2477, 0.9662], ["C", "4g", 0.3239, 0.0359, 0.3759], ["H", "4g", -0.0064, 0.0329, 0.3817], ["H", "4g", 0.0977, 0.3251, 0.9646], ["H", "4g", 0.095, 0.2463, 0.3271], ["H", "4g", 0.1135, 0.207, 0.4633], ["H", "4g", 0.1643, 0.1693, 0.8122], ["H", "4g", 0.2269, 0.1581, 0.0393], ["H", "4g", 0.2674, 0.3867, 0.9541], ["H", "4g", 0.3158, 0.1515, 0.3086], ["H", "4g", 0.3532, 0.1393, 0.4457], ["H", "4g", 0.3945, 0.1073, 0.8685], ["N", "4g", 0.1917, 0.0712, 0.8815], ["S", "4g", 0.1412, 0.3892, 0.6829], ["S", "4g", 0.3202, 0.2832, 0.6441], ["S", "4g", 0.4586, 0.4515, 0.1713]], "relaxed_in": "r²SCAN+rVV10", "starting_structure": "a calculated one from the Materials Project"}, "ground_state": {"method": "r²SCAN+rVV10", "program": "dft", "energy_above_hull_meV_per_atom": 81, "magnetic_order": "none"}, "notes_on_the_results": {"notes": ["Every transition is moved up by 0.77 eV, which makes the least direct gap 2.88 eV, as in HSE06. That is also its band gap, to within 0.02 eV.", "The transition across r²SCAN+rVV10's least direct gap, at the zone-boundary point k = (0, 0.5, 0), is weak: its Kane energy 2|p|²/m is 0.69 eV, as a mean over polarisations. The first transition at that point whose mean Kane energy is 1 eV or more lies 2.24 eV higher.", "Some polarisation reaches 1 per μm at 2.88 eV, and at 3.47 eV all of them do, a spread of 0.59 eV. The first polarisation lies at 21° from a and the last along c, 78° apart.", "Up to 10 eV, the mean ε₂, smoothed by 0.1 eV, has 6 peaks, of which the lowest in energy and the most prominent are 1.6 at 3.2 eV, 1.6 at 4.0 eV, 2.2 at 5.7 eV and 3.9 at 8.0 eV.", "Sunlight (AM1.5G) offers 2.7 mA/cm² above the band gap of 2.86 eV, of which a film 500 nm thick on a mirror, with no reflection at its front, absorbs 2.5. With only the radiative loss of a perfect absorber with that gap, a film's efficiency would be 5.9%."]}, "run_times": {"this_property": ["HSE06 single point with band energies (68 atoms, 18 k-points, bands at 6 k-points): 29 s on 32 vCPUs (Intel Xeon).", "r²SCAN+rVV10 single point with independent-particle optics (68 atoms, 24 k-points, 12-point k-mesh for the optics, 263 bands, k·p interpolation between the k-points): 41 s on 16 vCPUs (Intel Xeon).", "r²SCAN+rVV10 single point with independent-particle optics (68 atoms, 24 k-points, 1 k-point for the optics, 90 empty bands): 29 s on 16 vCPUs (Intel Xeon).", "Together these used 34 vCPU-minutes."]}}